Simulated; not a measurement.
{"material": "KSbO₃/BiAlO₃ on LSAT(001)", "family": "junctions of perovskite oxides", "design": {"substrate": "LSAT", "face": "001", "first": "KSbO3", "second": "BiAlO3"}, "junction": "KSbO₃/BiAlO₃ on LSAT(001)", "structure": "perovskite", "substrate": "LSAT", "face": "(001)", "method": {"program": "dft", "version": "0.2.0 for most permittivities and relaxations of superlattices", "settings": "PAW at 520 eV. Each layer is relaxed in r²SCAN as a strained bulk crystal. Its band edges are those of a dielectric-dependent hybrid, which is PBE0 with its share of exact exchange set once to the inverse of the layer's electronic permittivity in r²SCAN. r²SCAN adds the shifts from a finer k-mesh and from spin–orbit coupling. The potentials at the atoms of an r²SCAN superlattice line up the two layers, whose middles are held while the interfaces relax, and the barriers are the mean of its two interfaces'."}, "check_against_measurements": {"summary": "The barrier for holes was compared with five measured junctions (Schafranek et al., 2011; Treske et al., 2015; Baniecki et al., 2017; Kim et al., 2019; Hoffmann et al., 2026), which are too few for a verdict. Two of the five are photoemission values that their authors think 0.3 and 0.4 eV too small, and two more junctions were left out since laboratories disagree. Its mean error was 0.58 eV in a value, more than the measured values' mean size of 0.34 eV, and 0.43 eV in a change between two junctions, which beats predicting no change (0.73 eV) only through one of the five. Two barriers calculated as 1.1 eV were measured as 0.16 and 0.30 eV, and one calculated as −0.54 eV as 0.15 eV. HSE06, which hadn't been chosen beforehand, did better on the same five, with 0.37 eV in a value and 0.16 eV in a change. The barrier for electrons did worse than predicting no change, with a mean error of 1.2 eV on six junctions, whose values were derived from valence offsets and gaps, or from tunnelling fits that their authors call underestimates (Kim et al., 2017 and 2019; Cho et al., 2021). Alloys and the gaps are unchecked.", "properties": {"barrier for holes": {"bar": "missed, with too few cases, an error in a change of 0.43 eV, against a bar of 0.35 and 0.73 for predicting no change, and an error in a value of 0.58 eV, against a bar of 0.17", "least_change_taken_as_resolved": "0.75 eV"}}, "failed": {"barrier for electrons": "an error in a change of 0.83 eV, against a bar of 0.13 and 0.27 for predicting no change"}}, "warnings": "An alloy is one small ordered cell, the interfaces are undoped, and the atoms don't vibrate. Whether a layer could be grown, or would relax its strain, separate or take another structure, is untested. Each bulk layer keeps a centre of inversion, so a ferroelectric is calculated unpolarised. The superlattice's free planes can polarise. In five junctions with a titanate, barring their moves in the plane changed the r²SCAN line-up by up to 0.05 eV. Relaxed in the DFT code's r²SCAN, eleven alloys' lattice constants lay from 0.1% below to 0.8% above the interpolated ones, so an alloy's strains can be out by that much. Two B cations in equal amounts are in rock-salt order, whose gap may be far from a random alloy's. The layers share an AO plane at one interface and a BO₂ plane at the other, and the barriers are the mean of the two. Those planes leave no charge even where the cations' valences differ, so any electron gas is left out.", "definitions": "The barrier for electrons is the second layer's conduction edge less the first's, and that for holes is the first's valence edge less the second's. Of the four methods, the last is the result, and the only one that the check against measurements speaks of. The substrate only sets the lattice in the plane. Strain is positive under tension, against a lattice that in an alloy is interpolated linearly between calculated ones.", "barriers_from_the_first_layer_into_the_second_eV": {"r²SCAN": {"electrons": 2.416, "holes": -0.527}, "HSE06": {"electrons": 2.503, "holes": -0.789}, "dielectric-dependent hybrid": {"electrons": 2.399, "holes": -1.102}, "that hybrid with spin–orbit coupling": {"electrons": 1.925, "holes": -1.046}}, "calculated_alignment": "staggered (type II)", "layers": [{"material": "KSbO₃", "is_an_ordered_model_of_an_alloy": false, "strains_along_the_cell_vectors_in_the_plane_percent": [-2.55, -2.55], "principal_strains_in_the_plane_percent": [-2.55, -2.55], "strain_along_the_growth_percent": 1.2, "mean_bonds_A": {"Sb–O": 1.962}, "mean_B_O_B_angles_degrees": {"in the plane": 169.7, "across the plane": 179.9}, "electronic_permittivity_r2scan": 4.27, "share_of_exact_exchange": 0.234, "orbitals_of_the_edges_r2scan": {"valence": {"O 2p": 0.999}, "conduction": {"O 2s": 0.171, "O 2p": 0.393, "Sb 5s": 0.425, "K 4s": 0.009}}, "gap_eV": {"r²SCAN": 0.629, "HSE06": 1.441, "dielectric-dependent hybrid": 1.999, "that hybrid with spin–orbit coupling": 1.999}, "structure_before_relaxing_A": {"symbols": ["O", "O", "O", "O", "O", "O", "O", "O", "O", "O", "O", "O", "Sb", "Sb", "Sb", "Sb", "K", "K", "K", "K"], "cell": [[5.463, 0.0, 0.0], [0.0, 5.463, 0.0], [0.0, 0.0, 8.052886]], "positions": [[1.229175, 1.502325, -0.201299], [3.960675, 1.229175, 0.201299], [1.502325, 4.233825, -0.201299], [4.233825, 3.960675, 0.201299], [0.273182, 0.0, 2.013222], [2.458318, 2.7315, 2.013222], [1.502325, 1.229175, 4.227742], [4.233825, 1.502325, 3.825144], [1.229175, 3.960675, 4.227742], [3.960675, 4.233825, 3.825144], [-0.273182, 0.0, 6.039665], [3.004682, 2.7315, 6.039665], [0.0, 0.0, 0.0], [2.7315, 2.7315, 0.0], [0.0, 0.0, 4.026443], [2.7315, 2.7315, 4.026443], [2.7315, 0.0, 2.013222], [0.0, 2.7315, 2.013222], [2.7315, 0.0, 6.039665], [0.0, 2.7315, 6.039665]]}, "structure_after_relaxing_A": {"symbols": ["O", "O", "O", "O", "O", "O", "O", "O", "O", "O", "O", "O", "Sb", "Sb", "Sb", "Sb", "K", "K", "K", "K"], "cell": [[5.463, 0.0, 0.0], [0.0, 5.463, 0.0], [0.0, -0.000449, 8.024438]], "positions": [[1.243003, 1.488112, 8.023658], [3.974503, 1.242939, 0.000779], [1.488497, 4.219612, 8.023658], [4.219997, 3.974439, 0.000779], [0.00094, -0.000112, 2.006109], [2.73056, 2.731388, 2.006109], [1.488497, 1.242714, 4.012998], [4.219997, 1.488337, 4.011439], [1.243003, 3.974214, 4.012998], [3.974503, 4.219837, 4.011439], [5.46206, -0.000337, 6.018328], [2.73244, 2.731163, 6.018328], [0.0, 0.0, -0.0], [2.7315, 2.7315, -0.0], [0.0, -0.000225, 4.012219], [2.7315, 2.731275, 4.012219], [2.731864, -0.000112, 2.006109], [-0.000364, 2.731388, 2.006109], [2.731136, -0.000337, 6.018328], [0.000364, 2.731163, 6.018328]]}}, {"material": "BiAlO₃", "is_an_ordered_model_of_an_alloy": false, "strains_along_the_cell_vectors_in_the_plane_percent": [2.11, 2.11], "principal_strains_in_the_plane_percent": [2.11, 2.11], "strain_along_the_growth_percent": -1.16, "mean_bonds_A": {"Al–O": 1.933}, "mean_B_O_B_angles_degrees": {"in the plane": 164.3, "across the plane": 159.8}, "electronic_permittivity_r2scan": 5.73, "share_of_exact_exchange": 0.174, "orbitals_of_the_edges_r2scan": {"valence": {"O 2s": 0.005, "O 2p": 0.836, "Al 3p": 0.007, "Bi 6s": 0.128, "Bi 6p": 0.023}, "conduction": {"O 2s": 0.123, "O 2p": 0.081, "Al 3s": 0.012, "Bi 6p": 0.783}}, "gap_eV": {"r²SCAN": 2.519, "HSE06": 3.155, "dielectric-dependent hybrid": 3.297, "that hybrid with spin–orbit coupling": 2.878}, "structure_before_relaxing_A": {"symbols": ["O", "O", "O", "O", "O", "O", "O", "O", "O", "O", "O", "O", "Al", "Al", "Al", "Al", "Bi", "Bi", "Bi", "Bi"], "cell": [[5.463, 0.0, 0.0], [0.0, 5.463, 0.0], [0.0, 0.0, 7.47072]], "positions": [[1.229175, 1.502325, -0.186794], [3.960675, 1.229175, 0.186794], [1.502325, 4.233825, -0.186794], [4.233825, 3.960675, 0.186794], [0.273112, 0.0, 1.86768], [2.458388, 2.7315, 1.86768], [1.229175, 1.502325, 3.922154], [3.960675, 1.229175, 3.548566], [1.502325, 4.233825, 3.922154], [4.233825, 3.960675, 3.548566], [-0.273112, 0.0, 5.60304], [3.004612, 2.7315, 5.60304], [0.0, 0.0, 0.0], [2.7315, 2.7315, 0.0], [0.0, 0.0, 3.73536], [2.7315, 2.7315, 3.73536], [2.7315, 0.0, 1.86768], [0.0, 2.7315, 1.86768], [2.7315, 0.0, 5.60304], [0.0, 2.7315, 5.60304]]}, "structure_after_relaxing_A": {"symbols": ["O", "O", "O", "O", "O", "O", "O", "O", "O", "O", "O", "O", "Al", "Al", "Al", "Al", "Bi", "Bi", "Bi", "Bi"], "cell": [[5.463, 0.0, 0.0], [0.0, 5.463, 0.0], [0.0, 0.0, 7.47755]], "positions": [[1.407, 1.325861, 7.21707], [4.1385, 1.405639, 0.26048], [1.3245, 4.057361, 7.21707], [4.056, 4.137139, 0.26048], [0.305549, 0.131713, 1.869387], [2.425951, 2.863213, 1.869387], [1.407, 1.325861, 3.999255], [4.1385, 1.405639, 3.478295], [1.3245, 4.057361, 3.999255], [4.056, 4.137139, 3.478295], [5.157451, -0.131713, 5.608162], [3.037049, 2.599787, 5.608162], [0.0, -0.0, -0.0], [2.7315, 2.7315, -0.0], [-0.0, -0.0, 3.738775], [2.7315, 2.7315, 3.738775], [2.821292, -0.293776, 1.869387], [-0.089792, 2.437724, 1.869387], [2.641708, 0.293776, 5.608162], [0.089792, 3.025276, 5.608162]]}}], "superlattice": {"thicknesses_A": {"BiAlO₃": 20.6, "KSbO₃": 26.1}, "atoms_held": [1, 3, 6, 8, 11, 14, 17, 20, 23, 26, 29, 31, 34, 36, 39, 42, 45, 48, 51, 53, 56, 59, 63, 66, 70, 73, 76, 79, 82, 85, 89, 92, 95, 98, 102, 105, 108, 111, 115, 118], "structure_before_relaxing_A": {"symbols": ["O", "O", "O", "O", "O", "O", "O", "O", "O", "O", "O", "O", "O", "O", "O", "O", "O", "O", "O", "O", "O", "O", "O", "O", "O", "O", "O", "O", "O", "O", "O", "O", "O", "Al", "Al", "Al", "Al", "Al", "Al", "Al", "Al", "Al", "Al", "Al", "Bi", "Bi", "Bi", "Bi", "Bi", "Bi", "Bi", "Bi", "Bi", "Bi", "Bi", "O", "O", "O", "O", "O", "O", "O", "O", "O", "O", "O", "O", "O", "O", "O", "O", "O", "O", "O", "O", "O", "O", "O", "O", "O", "O", "O", "O", "O", "O", "O", "O", "O", "O", "O", "O", "O", "O", "O", "Sb", "Sb", "Sb", "Sb", "Sb", "Sb", "Sb", "Sb", "Sb", "Sb", "Sb", "Sb", "Sb", "K", "K", "K", "K", "K", "K", "K", "K", "K", "K", "K", "K", "K"], "cell": [[5.463, 0.0, 0.0], [0.0, 5.463, 0.0], [0.0, -0.001459, 46.642686]], "positions": [[1.407, 1.324402, 46.382206], [1.407, 1.325861, 7.21707], [1.407, 1.325861, 14.69462], [4.1385, 1.405639, 7.73803], [4.1385, 1.405639, 15.21558], [1.3245, 4.055902, 46.382206], [1.3245, 4.057361, 7.21707], [1.3245, 4.057361, 14.69462], [4.056, 4.137139, 7.73803], [4.056, 4.137139, 15.21558], [0.305549, 0.131713, 1.869387], [0.305549, 0.131713, 9.346937], [0.305549, 0.131713, 16.824487], [2.425951, 2.863213, 1.869387], [2.425951, 2.863213, 9.346937], [2.425951, 2.863213, 16.824487], [1.407, 1.325861, 3.999255], [1.407, 1.325861, 11.476805], [1.407, 1.325861, 18.954355], [4.1385, 1.405639, 3.478295], [4.1385, 1.405639, 10.955845], [4.1385, 1.405639, 18.433395], [1.3245, 4.057361, 3.999255], [1.3245, 4.057361, 11.476805], [1.3245, 4.057361, 18.954355], [4.056, 4.137139, 3.478295], [4.056, 4.137139, 10.955845], [4.056, 4.137139, 18.433395], [5.157451, 5.331287, 5.608162], [5.157451, 5.331287, 13.085712], [3.037049, 2.599787, 5.608162], [3.037049, 2.599787, 13.085712], [3.037049, 2.599787, 20.563262], [0.0, 0.0, 0.0], [0.0, 0.0, 7.47755], [0.0, 0.0, 14.9551], [2.7315, 2.7315, 7.47755], [2.7315, 2.7315, 14.9551], [0.0, 0.0, 3.738775], [0.0, 0.0, 11.216325], [0.0, 0.0, 18.693875], [2.7315, 2.7315, 3.738775], [2.7315, 2.7315, 11.216325], [2.7315, 2.7315, 18.693875], [2.821292, 5.169224, 1.869387], [2.821292, 5.169224, 9.346937], [2.821292, 5.169224, 16.824487], [5.373208, 2.437724, 1.869387], [5.373208, 2.437724, 9.346937], [5.373208, 2.437724, 16.824487], [2.641708, 0.293776, 5.608162], [2.641708, 0.293776, 13.085712], [0.089792, 3.025276, 5.608162], [0.089792, 3.025276, 13.085712], [0.089792, 3.025276, 20.563262], [1.243003, 1.488449, 22.568592], [1.243003, 1.488, 30.59303], [1.243003, 1.487551, 38.617468], [3.974503, 1.242827, 22.570151], [3.974503, 1.242378, 30.594589], [3.974503, 1.241929, 38.619027], [3.974503, 1.242939, 0.000779], [1.488497, 4.219949, 22.568592], [1.488497, 4.2195, 30.59303], [1.488497, 4.219051, 38.617468], [4.219997, 3.974327, 22.570151], [4.219997, 3.973878, 30.594589], [4.219997, 3.973429, 38.619027], [4.219997, 3.974439, 0.000779], [0.00094, -0.000224, 24.575481], [0.00094, -0.000673, 32.599919], [0.00094, -0.001122, 40.624357], [2.73056, 2.731276, 24.575481], [2.73056, 2.730827, 32.599919], [2.73056, 2.730378, 40.624357], [1.488497, 1.242602, 26.58237], [1.488497, 1.242153, 34.606808], [1.488497, 1.241704, 42.631246], [4.219997, 1.488225, 26.580811], [4.219997, 1.487776, 34.605249], [4.219997, 1.487327, 42.629687], [1.243003, 3.974102, 26.58237], [1.243003, 3.973653, 34.606808], [1.243003, 3.973204, 42.631246], [3.974503, 4.219725, 26.580811], [3.974503, 4.219276, 34.605249], [3.974503, 4.218827, 42.629687], [5.46206, -0.0, 20.563262], [5.46206, -0.000449, 28.5877], [5.46206, -0.000898, 36.612138], [5.46206, -0.001347, 44.636576], [2.73244, 2.731051, 28.5877], [2.73244, 2.730602, 36.612138], [2.73244, 2.730153, 44.636576], [0.0, -0.000112, 22.569372], [0.0, -0.000561, 30.59381], [0.0, -0.00101, 38.618248], [2.7315, 2.731388, 22.569372], [2.7315, 2.730939, 30.59381], [2.7315, 2.73049, 38.618248], [2.7315, 2.7315, 0.0], [0.0, -0.000337, 26.581591], [0.0, -0.000786, 34.606029], [0.0, -0.001235, 42.630467], [2.7315, 2.731163, 26.581591], [2.7315, 2.730714, 34.606029], [2.7315, 2.730265, 42.630467], [2.731864, -0.000224, 24.575481], [2.731864, -0.000673, 32.599919], [2.731864, -0.001122, 40.624357], [5.462636, 2.731276, 24.575481], [5.462636, 2.730827, 32.599919], [5.462636, 2.730378, 40.624357], [2.731136, -0.0, 20.563262], [2.731136, -0.000449, 28.5877], [2.731136, -0.000898, 36.612138], [2.731136, -0.001347, 44.636576], [0.000364, 2.731051, 28.5877], [0.000364, 2.730602, 36.612138], [0.000364, 2.730153, 44.636576]]}, "structure_after_relaxing_A": {"symbols": ["O", "O", "O", "O", "O", "O", "O", "O", "O", "O", "O", "O", "O", "O", "O", "O", "O", "O", "O", "O", "O", "O", "O", "O", "O", "O", "O", "O", "O", "O", "O", "O", "O", "Al", "Al", "Al", "Al", "Al", "Al", "Al", "Al", "Al", "Al", "Al", "Bi", "Bi", "Bi", "Bi", "Bi", "Bi", "Bi", "Bi", "Bi", "Bi", "Bi", "O", "O", "O", "O", "O", "O", "O", "O", "O", "O", "O", "O", "O", "O", "O", "O", "O", "O", "O", "O", "O", "O", "O", "O", "O", "O", "O", "O", "O", "O", "O", "O", "O", "O", "O", "O", "O", "O", "O", "Sb", "Sb", "Sb", "Sb", "Sb", "Sb", "Sb", "Sb", "Sb", "Sb", "Sb", "Sb", "Sb", "K", "K", "K", "K", "K", "K", "K", "K", "K", "K", "K", "K", "K"], "cell": [[5.463, 0.0, 0.0], [0.0, 5.463, 0.0], [0.0, -0.001459, 46.642686]], "positions": [[1.261285, 1.453019, 46.600648], [1.407, 1.325861, 7.21707], [1.3015, 1.371615, 14.726819], [4.1385, 1.405639, 7.73803], [3.975781, 1.244198, 15.08353], [1.444981, 4.231012, 46.603186], [1.3245, 4.057361, 7.21707], [1.333659, 4.073011, 14.720426], [4.056, 4.137139, 7.73803], [4.077946, 4.060067, 15.175917], [0.241656, 0.132892, 1.876147], [0.305549, 0.131713, 9.346937], [0.000734, 0.107554, 16.815552], [2.491835, 2.858141, 1.898436], [2.425951, 2.863213, 9.346937], [2.488628, 2.74015, 16.801714], [1.452386, 1.290063, 3.94863], [1.407, 1.325861, 11.476805], [1.308141, 1.371295, 18.717965], [4.172, 1.448472, 3.527585], [4.1385, 1.405639, 10.955845], [4.203398, 1.524154, 18.65919], [1.286098, 4.021639, 3.957116], [1.3245, 4.057361, 11.476805], [1.165754, 3.914458, 18.730869], [3.982973, 4.196371, 3.54225], [4.056, 4.137139, 10.955845], [3.990346, 4.189737, 18.547113], [5.175811, 5.330696, 5.615115], [5.157451, 5.331287, 13.085712], [3.023124, 2.602333, 5.62481], [3.037049, 2.599787, 13.085712], [2.576783, 2.700483, 20.625009], [0.03785, -0.034185, -0.162411], [0.0, -0.0, 7.47755], [-0.007704, 0.00416, 14.91322], [2.7315, 2.7315, 7.47755], [2.773179, 2.716943, 14.943696], [-0.055647, -0.01382, 3.745739], [0.0, 0.0, 11.216325], [0.010509, -0.095432, 18.702377], [2.779959, 2.745838, 3.781938], [2.7315, 2.7315, 11.216325], [2.784999, 2.745175, 18.670194], [2.70257, 5.212306, 1.883248], [2.821292, 5.169224, 9.346937], [3.11049, 5.292429, 16.734186], [5.452579, 2.368117, 1.853121], [5.373208, 2.437724, 9.346937], [5.715041, 2.480925, 16.893756], [2.640127, 0.280614, 5.605631], [2.641708, 0.293776, 13.085712], [0.087972, 3.020691, 5.612873], [0.089792, 3.025276, 13.085712], [0.199102, 2.514193, 20.282772], [1.136282, 1.570771, 22.582381], [1.243003, 1.488, 30.59303], [1.240963, 1.493525, 38.604768], [3.890781, 1.180923, 22.605391], [3.974503, 1.242378, 30.594589], [3.973632, 1.243759, 38.618017], [4.089888, 1.353195, 0.202709], [1.525814, 4.279718, 22.603462], [1.488497, 4.2195, 30.59303], [1.492279, 4.22471, 38.60502], [4.272109, 3.89851, 22.523626], [4.219997, 3.973878, 30.594589], [4.221958, 3.974852, 38.618272], [4.129634, 4.121671, 0.187494], [-0.025837, -0.008618, 24.598871], [0.00094, -0.000673, 32.599919], [0.022746, 0.003064, 40.630131], [2.723334, 2.739566, 24.598191], [2.73056, 2.730827, 32.599919], [2.711516, 2.734323, 40.597436], [1.457064, 1.262326, 26.590616], [1.488497, 1.242153, 34.606808], [1.487207, 1.260165, 42.653903], [4.189796, 1.470331, 26.598278], [4.219997, 1.487776, 34.605249], [4.216203, 1.495005, 42.58907], [1.249093, 3.992631, 26.596874], [1.243003, 3.973653, 34.606808], [1.257918, 3.982126, 42.654297], [3.979859, 4.202529, 26.602011], [3.974503, 4.219276, 34.605249], [3.974356, 4.218094, 42.588414], [5.461069, 0.113603, 20.626023], [5.458018, 0.000736, 28.594219], [5.46206, -0.000898, 36.612138], [5.395296, 0.000701, 44.629264], [2.724047, 2.730145, 28.594098], [2.73244, 2.730602, 36.612138], [2.819129, 2.731597, 44.589763], [-0.024434, -0.011728, 22.602313], [0.0, -0.000561, 30.59381], [0.001932, 0.002125, 38.627317], [2.720086, 2.731832, 22.6012], [2.7315, 2.730939, 30.59381], [2.731116, 2.733594, 38.605189], [2.710864, 2.74419, -0.120743], [-0.0128, -0.000557, 26.601485], [0.0, -0.000786, 34.606029], [-0.003279, 0.004424, 42.661613], [2.719935, 2.732087, 26.601077], [2.7315, 2.730714, 34.606029], [2.737501, 2.736282, 42.575836], [2.711104, 0.001268, 24.623043], [2.731864, -0.000673, 32.599919], [2.731904, 0.007051, 40.619775], [5.44465, 2.732998, 24.61498], [5.462636, 2.730827, 32.599919], [5.465304, 2.738719, 40.619813], [2.745749, -0.030371, 20.499791], [2.724804, 0.001247, 28.595272], [2.731136, -0.000898, 36.612138], [2.732404, 0.012508, 44.632329], [-0.006244, 2.730769, 28.595253], [0.000364, 2.730602, 36.612138], [0.009459, 2.737099, 44.630171]]}}, "run_times": ["r²SCAN relaxation of a strained layer in the DFT code, 4 runs (20 atoms): 19 to 101 s each on 16 vCPUs (AMD EPYC, Intel Xeon).", "r²SCAN bands and permittivity of a strained layer in the DFT code, 2 runs (20 atoms): 94 to 250 s each on 16 vCPUs (AMD EPYC, Intel Xeon).", "r²SCAN, HSE06, dielectric-dependent hybrid and spin–orbit levels of a strained layer in the DFT code, 2 runs (20 atoms): 119 to 260 s each on 16 vCPUs (AMD EPYC, Intel Xeon).", "r²SCAN relaxation of the superlattice (120 atoms): 250 s on 16 vCPUs (AMD EPYC)."]}